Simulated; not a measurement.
{"material": "ZrO2 with Ca on 3.12% of the cation sites and compensating vacancies on 1.56% of the O sites, as a (111) film at -2% biaxial strain", "series": ["Fluorite oxides with 1 Ca on cation sites and 1 anion vacancy, in a cell of 32 formula units, as a (111) film at -2% strain: the host changes", "ZrO2 with 1 X on cation sites and 1 anion vacancy, in a cell of 32 formula units, as a (111) film at -2% strain: the element X changes", "ZrO2 with 1 Ca on cation sites and 1 anion vacancy, in a cell of 32 formula units, as a (111) film: the strain changes", "ZrO2 with n Ca on cation sites and n anion vacancies, in a cell of 32 formula units, as a (111) film at -2% strain: the number n changes"], "method": "Plane-wave PAW DFT in our DFT code, with static nuclei, in a neutral periodic cell of 32 formula units, Zr31CaO63. Structures were searched with the learned potential PET-MAD, which also proposed the steps, and relaxed on r²SCAN+rVV10's forces at the k-point (¼, ¼, ¼). Values in r²SCAN, PBEsol and LDA are each relaxed again in that functional, on its own lattice, and HSE06's are single points on the r²SCAN+rVV10 structures. Energies, gaps and charges are taken on four k-points that include Γ, after a search for lower electronic states, which also tries spin in the main method, and in the others if the gap is narrow. A gap is between the last filled and the first empty level there, a defect's included. The smooth cutoff is centred at 570 eV, or 510 eV in HSE06. The film is a bulk cell with no surfaces, whose plane is held at this strain from the same composition's stress-free polar phase (positive is tensile). It can stretch and shear out of that plane. The polar phase's long axis is a, its polar and spacer layers alternate along b, and its polar axis is c. Space groups are those of the pure oxides. The starting state was tested for a plateau by relaxing its atoms further, towards 0.001 eV/Å, and then its cell if they moved, and any fall of over 0.5 meV per formula unit was kept. The reversed states and any minimum on a route weren't tested so. The cations are in one fixed quasi-random arrangement. VASP 6.6.1 repeated the r²SCAN+rVV10 points at (¼, ¼, ¼) and 600 eV. Coordinations are Hoppe's effective ones, with their weighted bond lengths. The dopants' and vacancies' sites aren't searched again in the reversed state, so it can differ in energy. Uniform reversal is a climbing elastic band on which the rows of anions along c are held in step, as is the ions' net shift along a and b. The atoms are otherwise free. A barrier is its top over the starting state. That top wasn't tested for a second unstable direction, so a lower way may lie beside it. The polarisation is half the charge that a reversal moves along c, by Berry phases. Those phases, and the images' and the reversed state's energies, are at (¼, ¼, ¼). The steepest slope is the field along c at which the band's own path would run downhill throughout. Nothing is relaxed in a field, so it only estimates the intrinsic coercive field. Real films switch by nuclei and moving walls, at lower fields. The free path holds no atoms, and its barrier depends on the cell's size. It was searched with PET-MAD, on which its way between the saddles rests. The other methods have only the saddle that is highest in the main one.", "known_errors": ["The checks against measurements give mean differences, for r²SCAN+rVV10 unless another method is named. Our marks were set beforehand. A value's is in brackets, and changes between compositions or stresses have to be within 50% of their size, with 80% going the right way.", "The polarisation by the tetragonal route, against spontaneous ones inferred from Y-doped HfO2 films: 12% off on 3 values (mark 20%). This met our marks.", "That polarisation, against √3 times the remanent one of (111) HfO2 films with Ce, Y or Zr: 2.1 times as large on 5 values (mark 20%); the changes are 46% off; 2 of 2 go the right way. This missed our marks. A remanent value counts only the part of a film that is polar and switches.", "The steepest slope of a uniform reversal's energy against its polarisation, on the route where it's least, against the coercive fields along c of (111) HfO2 films with Ce, Y or Zr: 7.7 times as large on 5 values (mark 50%). This missed our marks. Films switch by nuclei and moving walls.", "Barriers have no measured values. Other dopants weren't checked, nor the effects of vacancies or strain.", "VASP's r²SCAN+rVV10 differs by 4% on 22 barriers (of 74 meV per formula unit on average).", "In undoped crystals, on 24 barriers (of 106 meV per formula unit on average), the differences from the RPA are 5% for r²SCAN+rVV10, 7% for r²SCAN, 5% for PBEsol, 9% for LDA and 12% for HSE06.", "The free path is searched twice, the second time harder, and the lower sound one is kept. ", "Our DFT code warns that the Berry phases' mesh is coarse, but 2×2×4 k-points changed 15 polarisations by 0.3% at most.", "Another quasi-random arrangement of the dopants changed 48 uniform barriers by 11% on average, and 37 meV per formula unit at most."], "starting_state": {"r²SCAN+rVV10": {"a_b_c_A": [5.228, 5.033, 5.072], "angles_deg": [88.4, 88.5, 88.6], "volume_per_cation_site_A3": 33.33, "by_element": {"Ca": {"coordination": 6.0, "bond_A": 2.286, "bader_charge_e": 1.58}, "Zr": {"coordination": 6.7, "bond_A": 2.13, "bader_charge_e": 2.68}, "O": {"coordination": 3.4, "bond_A": 2.131, "bader_charge_e": -1.34}}, "mean_anion_shifts_from_fluorite_A": {"tetragonal_along_a": 0.341, "polar_along_c": 0.286, "antipolar_along_c": 0.28}, "mean_stress_in_the_plane_GPa": -7.7}, "gap_eV": {"r²SCAN+rVV10": 3.93, "HSE06": 5.08}}, "uniform_reversal": {"by the tetragonal structure": {"motion": "The threefold oxygens go back through their fluorite sites, and the same layers end polar.", "barrier_meV_per_formula_unit": {"r²SCAN+rVV10": 31.2, "r²SCAN": 31.0, "HSE06": 27.0, "r²SCAN+rVV10 in VASP": 30.8}, "polarisation_uC_per_cm2": {"r²SCAN+rVV10": 51.7, "r²SCAN": 49.8, "PBEsol": 52.2, "LDA": 53.1}, "steepest_slope_as_a_field_there_and_back_MV_per_cm": {"r²SCAN+rVV10": [7.6, 6.2], "r²SCAN": [6.7, 6.2], "PBEsol": [7.3, 6.1], "LDA": [9.3, 8.6]}, "reversed_state's_energy_meV_per_formula_unit": {"r²SCAN+rVV10": 20.2, "r²SCAN": 19.3, "PBEsol": 18.6, "LDA": 18.9}, "r²SCAN+rVV10": {"tetragonal_minimum": "yes", "polarisation_normal_to_the_film_uC_per_cm2": 30.8, "anions'_mean_travel_against_the_cations_A": 0.552, "effective_charge_of_an_anion_over_that_travel_e": -1.98, "images": {"charge_switched_uC_per_cm2": [0.0, 6.8, 14.5, 24.3, 32.6, 42.1, 52.0, 62.3, 73.1, 84.4, 89.9, 96.5, 103.4], "energy_meV_per_formula_unit": [0.0, 5.1, 16.0, 22.4, 17.7, 5.9, -1.1, 7.5, 23.8, 31.3, 29.6, 24.1, 20.2], "largest_force_left_eV_per_A": 0.04}}, "top": {"r²SCAN+rVV10": {"a_b_c_A": [5.229, 5.057, 5.087], "angles_deg": [88.0, 88.4, 88.3], "volume_per_cation_site_A3": 33.58, "by_element": {"Ca": {"coordination": 6.2, "bond_A": 2.268, "bader_charge_e": 1.57}, "Zr": {"coordination": 6.4, "bond_A": 2.126, "bader_charge_e": 2.69}, "O": {"coordination": 3.3, "bond_A": 2.129, "bader_charge_e": -1.35}}, "mean_anion_shifts_from_fluorite_A": {"tetragonal_along_a": 0.299, "polar_along_c": -0.158, "antipolar_along_c": -0.135}, "mean_stress_in_the_plane_GPa": -6.6}, "gap_eV": {"r²SCAN+rVV10": 4.12, "HSE06": 5.24}}}, "with the layers changing roles": {"motion": "The spacer layers turn polar as the polar ones turn into spacers. Halfway is the Pbcn structure, or the tetragonal one where the antipolar shift vanishes.", "barrier_meV_per_formula_unit": {"r²SCAN+rVV10": 39.7, "r²SCAN": 35.1, "PBEsol": 37.7, "HSE06": 33.3, "r²SCAN+rVV10 in VASP": 39.3}, "polarisation_uC_per_cm2": {"r²SCAN+rVV10": 52.0, "r²SCAN": 49.3, "PBEsol": 51.9, "LDA": 54.1}, "steepest_slope_as_a_field_there_and_back_MV_per_cm": {"r²SCAN+rVV10": [8.3, 5.1], "r²SCAN": [6.9, 3.9], "PBEsol": [7.9, 4.9], "LDA": [11.1, 7.8]}, "reversed_state's_energy_meV_per_formula_unit": {"r²SCAN+rVV10": 28.3, "r²SCAN": 26.4, "PBEsol": 27.9, "LDA": 30.7}, "antipolar_shift_near_halfway_A": {"r²SCAN+rVV10": 0.01, "r²SCAN": 0.02, "PBEsol": 0.01, "LDA": 0.01}, "r²SCAN+rVV10": {"polarisation_normal_to_the_film_uC_per_cm2": 31.0, "anions'_mean_travel_against_the_cations_A": 0.555, "effective_charge_of_an_anion_over_that_travel_e": -1.98, "images": {"charge_switched_uC_per_cm2": [0.0, 10.0, 21.2, 31.8, 41.1, 47.7, 52.8, 58.4, 65.2, 74.3, 84.6, 93.6, 103.9], "energy_meV_per_formula_unit": [0.0, 8.4, 21.5, 21.1, 12.1, 6.2, 4.8, 7.4, 16.7, 32.0, 39.7, 34.7, 28.3], "largest_force_left_eV_per_A": 0.04}}, "top": {"r²SCAN+rVV10": {"a_b_c_A": [5.239, 5.056, 5.095], "angles_deg": [87.9, 88.2, 88.2], "volume_per_cation_site_A3": 33.69, "by_element": {"Ca": {"coordination": 6.0, "bond_A": 2.282, "bader_charge_e": 1.58}, "Zr": {"coordination": 6.3, "bond_A": 2.122, "bader_charge_e": 2.69}, "O": {"coordination": 3.2, "bond_A": 2.126, "bader_charge_e": -1.35}}, "mean_anion_shifts_from_fluorite_A": {"tetragonal_along_a": 0.311, "polar_along_c": -0.159, "antipolar_along_c": 0.158}, "mean_stress_in_the_plane_GPa": -6.8}, "gap_eV": {"r²SCAN+rVV10": 4.05, "HSE06": 5.17}}}, "across the cation planes": {"motion": "The threefold oxygens go on through a plane of cations, by the Pbcm structure. That moves charge the opposite way to the other two routes.", "barrier_meV_per_formula_unit": {"r²SCAN+rVV10": 118.5, "r²SCAN": 130.2, "PBEsol": 123.8, "LDA": 119.8, "HSE06": 150.5, "r²SCAN+rVV10 in VASP": 118.4}, "polarisation_uC_per_cm2": {"r²SCAN+rVV10": 63.7, "r²SCAN": 65.1, "PBEsol": 63.9, "LDA": 64.2}, "steepest_slope_as_a_field_there_and_back_MV_per_cm": {"r²SCAN+rVV10": [13.3, 14.3], "r²SCAN": [14.3, 15.6], "PBEsol": [14.1, 15.4], "LDA": [14.4, 16.9]}, "reversed_state's_energy_meV_per_formula_unit": {"r²SCAN+rVV10": 0.4, "r²SCAN": 0.6, "PBEsol": 0.4, "LDA": 0.2}, "r²SCAN+rVV10": {"polarisation_normal_to_the_film_uC_per_cm2": 38.0, "anions'_mean_travel_against_the_cations_A": 0.674, "effective_charge_of_an_anion_over_that_travel_e": -2.0, "images": {"charge_switched_uC_per_cm2": [0.0, 7.5, 17.2, 30.5, 46.8, 65.1, 82.6, 97.9, 110.6, 120.1, 127.4], "energy_meV_per_formula_unit": [0.0, 5.7, 25.0, 60.2, 100.3, 118.5, 101.0, 62.2, 25.6, 5.8, 0.4], "largest_force_left_eV_per_A": 0.07}}, "top": {"r²SCAN+rVV10": {"a_b_c_A": [5.253, 4.991, 4.999], "angles_deg": [89.7, 89.0, 88.7], "volume_per_cation_site_A3": 32.76, "by_element": {"Ca": {"coordination": 5.3, "bond_A": 2.264, "bader_charge_e": 1.57}, "Zr": {"coordination": 6.0, "bond_A": 2.114, "bader_charge_e": 2.67}, "O": {"coordination": 3.0, "bond_A": 2.105, "bader_charge_e": -1.34}}, "mean_anion_shifts_from_fluorite_A": {"tetragonal_along_a": 0.364, "polar_along_c": 0.62, "antipolar_along_c": 0.62}, "mean_stress_in_the_plane_GPa": -5.5}, "gap_eV": {"r²SCAN+rVV10": 3.67, "HSE06": 4.77}}}}, "easiest_uniform_route": {"r²SCAN+rVV10": "by the tetragonal structure", "r²SCAN": "by the tetragonal structure", "LDA": "by the tetragonal structure", "HSE06": "by the tetragonal structure", "r²SCAN+rVV10 in VASP": "by the tetragonal structure"}, "lowest_free_path_found": {"search": "PET-MAD relaxed 14 paths, towards 3 reversed states. The one that was kept, by its r²SCAN+rVV10 top, began as the route by the tetragonal structure, taken as a moving front. It has 2 high summits in PET-MAD, of which r²SCAN+rVV10 refined 1.", "barrier_meV_per_formula_unit": {"r²SCAN+rVV10": 24.5, "r²SCAN": 23.1, "PBEsol": 22.8, "LDA": 20.2, "HSE06": 21.5, "r²SCAN+rVV10 in VASP": 24.0}, "r²SCAN+rVV10": {"barrier_eV_per_cell": 0.78, "barrier_over_the_lowest_uniform_one": 0.79, "rows_of_oxygen_at_the_top": {"under a fifth of the way": 0, "on their way": 3, "over four fifths of the way": 5}}, "top": {"r²SCAN+rVV10": {"a_b_c_A": [5.211, 5.066, 5.09], "angles_deg": [87.9, 88.5, 88.4], "volume_per_cation_site_A3": 33.54, "by_element": {"Ca": {"coordination": 6.1, "bond_A": 2.271, "bader_charge_e": 1.57}, "Zr": {"coordination": 6.5, "bond_A": 2.129, "bader_charge_e": 2.69}, "O": {"coordination": 3.3, "bond_A": 2.132, "bader_charge_e": -1.35}}, "mean_anion_shifts_from_fluorite_A": {"tetragonal_along_a": 0.298, "polar_along_c": -0.167, "antipolar_along_c": -0.136}, "mean_stress_in_the_plane_GPa": -6.4}, "gap_eV": {"r²SCAN+rVV10": 4.2, "HSE06": 5.33}}}, "changes": {"from": "ZrO2 with Ca on 3.12% of the cation sites and compensating vacancies on 1.56% of the O sites, as a (111) film at 0% biaxial strain", "the barrier to uniform reversal by the tetragonal structure, in meV per formula unit": {"r²SCAN+rVV10": -1.3, "r²SCAN": -0.8, "HSE06": -3.9, "methods_agree_on_the_sign": "too close to tell"}, "the barrier to uniform reversal with the layers changing roles, in meV per formula unit": {"r²SCAN+rVV10": -2.1, "r²SCAN": -5.3, "PBEsol": -3.8, "LDA": 0.2, "HSE06": -6.6, "methods_agree_on_the_sign": "too close to tell"}, "the barrier to uniform reversal across the cation planes, in meV per formula unit": {"r²SCAN+rVV10": -14.9, "r²SCAN": -13.8, "PBEsol": -12.9, "LDA": -16.8, "HSE06": -12.7, "methods_agree_on_the_sign": "yes"}, "the barrier on the lowest free path found, in meV per formula unit": {"r²SCAN+rVV10": -2.7, "r²SCAN": -4.6, "PBEsol": -4.0, "LDA": -0.9, "HSE06": -5.7, "methods_agree_on_the_sign": "too close to tell"}, "the polarisation that reverses by the tetragonal structure, in μC/cm²": {"r²SCAN+rVV10": 3.2, "r²SCAN": 3.0, "PBEsol": 2.8, "LDA": 2.2, "methods_agree_on_the_sign": "yes"}, "the polarisation that reverses across the cation planes, in μC/cm²": {"r²SCAN+rVV10": -1.6, "PBEsol": -1.3, "LDA": -1.2, "methods_agree_on_the_sign": "yes"}}, "r²SCAN+rVV10_structure_at_the_top_by_the_tetragonal_structure": {"cell_A": [[10.454, 0.185, 0.171], [0.119, 10.112, 0.171], [0.119, 0.185, 10.172]], "fractional_positions": {"Ca": "0.9955 0.0075 0.0309", "Zr": "0.9921 0.0073 0.5312; 0.0048 0.2372 0.2766; 0.0107 0.2432 0.7830; 0.9894 0.5092 0.0309; 0.9924 0.4947 0.5183; 0.0057 0.7462 0.2806; 0.0225 0.7333 0.7638; 0.2590 0.0075 0.2782; 0.2640 0.0133 0.7876; 0.2382 0.2488 0.0305; 0.2402 0.2483 0.5310; 0.2562 0.5077 0.2810; 0.2690 0.5115 0.7852; 0.2324 0.7498 0.0326; 0.2499 0.7571 0.5258; 0.4906 0.0072 0.0274; 0.4888 0.0064 0.5281; 0.5068 0.2411 0.2753; 0.5099 0.2523 0.7765; 0.4866 0.5118 0.0318; 0.4857 0.5009 0.5213; 0.5073 0.7412 0.2839; 0.5153 0.7455 0.7763; 0.7594 0.0061 0.2790; 0.7488 0.0187 0.7719; 0.7407 0.2456 0.0283; 0.7464 0.2578 0.5243; 0.7586 0.5071 0.2822; 0.7685 0.5133 0.7841; 0.7370 0.7457 0.0394; 0.7539 0.7561 0.5325", "O": "0.1422 0.1202 0.1582; 0.1085 0.1162 0.4045; 0.1436 0.1098 0.6506; 0.1219 0.1270 0.8995; 0.0752 0.3549 0.1241; 0.1564 0.3637 0.3802; 0.0818 0.3528 0.6264; 0.1732 0.3635 0.8733; 0.1360 0.6062 0.1501; 0.1086 0.6183 0.4031; 0.1540 0.6190 0.6531; 0.1170 0.6161 0.9027; 0.0894 0.8469 0.1351; 0.1637 0.8605 0.3737; 0.0913 0.8554 0.6177; 0.1467 0.8658 0.8727; 0.3913 0.1398 0.1505; 0.3559 0.1355 0.4002; 0.3938 0.1407 0.6509; 0.3631 0.1456 0.9012; 0.3258 0.4034 0.1170; 0.4116 0.3919 0.3698; 0.3294 0.3978 0.6221; 0.4292 0.4081 0.8682; 0.3852 0.6449 0.1522; 0.3564 0.6337 0.3988; 0.4056 0.6404 0.6472; 0.3629 0.6479 0.8992; 0.3269 0.9053 0.1128; 0.4111 0.8888 0.3813; 0.3371 0.8970 0.6281; 0.4246 0.9025 0.8678; 0.6383 0.1070 0.1457; 0.6069 0.1106 0.3957; 0.6420 0.1241 0.6436; 0.6075 0.1202 0.8975; 0.5761 0.3500 0.1146; 0.6605 0.3536 0.3668; 0.5842 0.3620 0.6193; 0.6774 0.3547 0.8634; 0.6327 0.6085 0.1556; 0.6095 0.6118 0.4042; 0.6562 0.6278 0.6559; 0.6155 0.6178 0.9050; 0.5763 0.8528 0.1279; 0.6626 0.8545 0.3791; 0.5985 0.8735 0.6349; 0.6827 0.8657 0.8843; 0.8786 0.1489 0.1605; 0.8567 0.1271 0.4071; 0.8936 0.1390 0.6513; 0.8578 0.1259 0.8958; 0.8216 0.4064 0.1124; 0.9060 0.3839 0.3773; 0.8298 0.3991 0.6227; 0.9252 0.4025 0.8717; 0.8880 0.6352 0.1590; 0.8555 0.6293 0.4068; 0.9065 0.6277 0.6501; 0.8689 0.6585 0.9015; 0.8298 0.8884 0.1273; 0.9078 0.8851 0.3904; 0.8524 0.8836 0.6550"}}, "run_times": ["tighter r²SCAN+rVV10 relaxations of the phases in our DFT code, 5 runs (95 atoms): 37 to 162 s each on 8 vCPUs (AMD EPYC, Intel Xeon).", "one route's r²SCAN+rVV10 relaxations and elastic bands in our DFT code, with starts and steps from PET-MAD, 3 runs (95 atoms): 850 to 1,029 s each on 8 vCPUs (AMD EPYC).", "a search for paths with PET-MAD, and its r²SCAN+rVV10 saddles in our DFT code, 2 runs (95 atoms): 1,062 to 1,526 s each on 16 vCPUs (Intel Xeon).", "r²SCAN+rVV10 single points in our DFT code, with a search for lower electronic states and Bader charges (95 atoms): 2,073 s on 8 vCPUs (Intel Xeon).", "the phases, bands and saddle relaxed again in r²SCAN, in our DFT code, with steps from PET-MAD (95 atoms): 2,122 s on 8 vCPUs (Intel Xeon).", "tighter r²SCAN relaxations of the phases in our DFT code (95 atoms): 443 s on 8 vCPUs (Intel Xeon).", "r²SCAN single points in our DFT code, with a search for lower electronic states (95 atoms): 453 s on 8 vCPUs (AMD EPYC).", "the phases, bands and saddle relaxed again in PBEsol, in our DFT code, with steps from PET-MAD (95 atoms): 1,037 s on 8 vCPUs (Intel Xeon).", "tighter PBEsol relaxations of the phases in our DFT code (95 atoms): 198 s on 8 vCPUs (Intel Xeon).", "PBEsol single points in our DFT code, with a search for lower electronic states (95 atoms): 191 s on 8 vCPUs (Intel Xeon).", "the phases, bands and saddle relaxed again in LDA, in our DFT code, with steps from PET-MAD (95 atoms): 1,297 s on 8 vCPUs (Intel Xeon).", "tighter LDA relaxations of the phases in our DFT code (95 atoms): 398 s on 8 vCPUs (Intel Xeon).", "LDA single points in our DFT code, with a search for lower electronic states (95 atoms): 246 s on 8 vCPUs (Intel Xeon).", "HSE06 single points in our DFT code, with a search for lower electronic states (95 atoms): 3,099 s on 16 vCPUs (Intel Xeon).", "r²SCAN+rVV10 single points in our DFT code, with a search for lower electronic states and Berry phases (95 atoms): 2,597 s on 8 vCPUs (Intel Xeon).", "r²SCAN single points in our DFT code, with a search for lower electronic states and Berry phases (95 atoms): 2,019 s on 8 vCPUs (Intel Xeon).", "PBEsol single points in our DFT code, with a search for lower electronic states and Berry phases (95 atoms): 469 s on 8 vCPUs (Intel Xeon).", "LDA single points in our DFT code, with a search for lower electronic states and Berry phases (95 atoms): 520 s on 8 vCPUs (Intel Xeon)."]}